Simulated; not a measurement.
{"formula": "Y2O3", "space_group": "C2/m", "property": "vacancy", "of": {"defect": "O vacancy", "site": ["O", "2a", 0, 0, 0], "charge": 0}, "method": {"name": "r²SCAN supercell, relaxed in a fixed cell", "program": "dft", "known_error": "In 25 pure metals the vacancy's energy was 0.3 eV from the measured one on average and up to 1.1 eV off, and O's in twelve oxides 0.8 eV and up to 1.9; no alloy or metallic compound was checked, and of magnetic compounds only two oxides, whose O vacancies were 0.3 and 0.9 eV too high."}, "notes": ["It is in a supercell of 90 atoms that repeats every 10.5 Å.", "In the compound the chemical potential of O is at most its element's, and wherever it is lower, the vacancy costs less by as much.", "Only the neutral defect was calculated, though in a crystal with a gap a charged one may cost less.", "An element's sites are numbered in the order in which the structure lists them.", "The remaining notes are on the crystal's structure and ground state.", "A real form can lie above another if it is made at high pressure or temperature. DFT can also misrank two forms, as r²SCAN puts rutile above anatase, and hcp Co above bcc.", "The gap in r²SCAN is typically 20 to 30% too narrow, by our tests."], "caution": "The crystal's structure or ground state is in some doubt; see the notes after the results.", "values": {"formation_energy_with_its_atom_put_in_its_element_eV": 6.79, "the_same_with_no_atom_moved_eV": 6.92, "element_as": "O₂ molecules", "change_of_net_moment_muB": 0.0}, "structure": {"cell": {"a": 13.947, "b": 3.489, "c": 8.613, "beta": 100.2}, "sites": [["Y", "4i", 0.1353, 0, 0.4875], ["Y", "4i", 0.1906, 0, 0.137], ["Y", "4i", 0.4671, 0, 0.1866], ["O", "2a", 0, 0, 0], ["O", "4i", 0.0291, 0, 0.6569], ["O", "4i", 0.2934, 0, 0.3767], ["O", "4i", 0.3254, 0, 0.0302], ["O", "4i", 0.3724, 0, 0.7177]], "relaxed_in": "r²SCAN", "starting_structure": "a calculated one from the Materials Project"}, "ground_state": {"method": "r²SCAN", "program": "dft", "energy_above_hull_meV_per_atom": 34, "magnetic_order": "none"}, "notes_on_the_results": {"notes": ["Of the sites that DFT relaxed, the cheapest is O1.", "Relaxing moves the nearest atoms: 6 Y by 0.05 Å outwards on average.", "The crystal's gap in r²SCAN is 4.59 eV, and the vacancy leaves 2.0 electrons in it, about 2.9 eV above the valence band.", "A learned potential (PET-OMat) gave DFT its first guesses, and found no other low minimum by pushing the atoms around this vacancy. Also relaxed: O3, 0.09 eV higher (its largest move is Y's 0.06 Å and its highest filled level lies about 3.2 eV above the valence band); O4, 0.24 eV higher (its largest move is O's 0.05 Å and its highest filled level lies about 3.2 eV above the valence band); O5, 0.24 eV higher (its largest move is Y's 0.05 Å and its highest filled level lies about 3.2 eV above the valence band); O2, 0.26 eV higher.", "The remaining notes are on the crystal's structure and ground state.", "The crystal lies 34 meV per atom above another structure of this formula, a measured one (COD 1513300) in space group Ia-3."]}, "run_times": {"this_property": ["The learned potential PET-OMat, relaxations of a supercell with a vacancy (89 atoms, 5 defect positions): 84 s on 16 vCPUs (AMD EPYC).", "r²SCAN relaxation in a fixed cell, 7 runs (9 k-points): from 23 s (90 atoms, 4 steps) to 2.2 min (89 atoms, 12 steps) on 16 vCPUs, summing to 7.3 min.", "r²SCAN single point, 19 runs (89 atoms): from 18 s (9 k-points) to 76 s (9 k-points, spin-polarised) on 16 vCPUs (AMD EPYC), summing to 14 min.", "r²SCAN single point, 2 runs (15 atoms): 17 s (96 k-points) and 20 s (54 k-points) on 4 vCPUs (AMD EPYC).", "Together these used 6.1 vCPU-hours.", "Its runs, timed or not, include those on the perfect crystal, but not any shared ones behind its element's energy."]}}